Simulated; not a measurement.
{"formula": "ZrTiCSe", "space_group": "P-6m2", "property": "relaxed structure and formation energy", "method": {"name": "r²SCAN", "program": "dft", "known_error": "On compounds other than oxides and halides in our tests, it missed measured formation enthalpies by 0.06 eV per atom and volumes by 1.6% on average. Its competing phases and elements may have used any of our builds. Put on one zero, their energies agreed within 0.13 meV per atom in nine of ten, but about one magnetic run in fifty ended in another state."}, "notes": ["A learned potential took the relaxation's first steps, and DFT finished it. No distortion of lower symmetry was looked for, except any that an order of spins or orbitals brings, so the crystal may be unstable against one.", "The hull is built from a list of measured and predicted phases of these elements, in the same method. Most of those were relaxed by a learned potential and then loosely by DFT, which in a few left the potential's cell as it was.", "In our tests the cohesive energies of 22 transition metals missed by 0.4 eV per atom on average, and a compound carries its elements' errors in proportion.", "The states at the Fermi level are averaged over about 0.1 eV.", "A label such as Se1 counts that element's sites, in the structure's order.", "Our list of phases has no other structure of this formula, so none was compared."], "values": {"formation_energy_eV_per_atom": -1.276, "energy_above_hull_meV_per_atom": 29, "cohesive_energy_eV_per_atom": 6.4, "band_gap_eV": 0.0, "states_at_fermi_level_per_eV_per_atom": 0.23, "unenhanced_sommerfeld_coefficient_mJ_per_K2_per_mol_of_atoms": 0.54, "density_g_per_cm3": 6.38, "volume_Å3_per_atom": 14.97, "magnetic_order": "none", "dimensions_of_bonding": 3, "is_polar": false, "nearest_neighbours_Å": {"Ti–C": 2.21, "Zr–C": 2.31, "Ti–Se": 2.65, "Zr–Se": 2.78}, "neighbours": {"Zr": "3 C at 2.31 Å, 3 Se at 2.78 Å, 3 Ti at 3.01 Å and 6 Zr at 3.38 Å [ZrC₃Se₃ octahedron, angles 75 to 95°]", "Ti": "3 C at 2.21 Å, 3 Se at 2.65 Å, 3 Zr at 3.01 Å and 6 Ti at 3.38 Å [TiC₃Se₃ octahedron, angles 79 to 100°]", "C": "3 Ti at 2.21 Å and 3 Zr at 2.31 Å", "Se1": "6 Ti at 2.65 Å", "Se2": "6 Zr at 2.78 Å"}, "lowest_mixture_of_other_formulas": [{"formula": "Ti2CSe", "space_group": "P6_3/mmc", "share_of_atoms": 0.5, "formation_energy_eV_per_atom": -1.22, "structure_is_by_analogy": true}, {"formula": "Zr2CSe", "space_group": "P6_3/mmc", "share_of_atoms": 0.5, "formation_energy_eV_per_atom": -1.39, "structure_is_by_analogy": true}], "energy_above_that_mixture_meV_per_atom": 29}, "structure": {"cell": {"a": 3.38, "c": 12.103}, "sites": [["Zr", "2g", 0, 0, 0.337], ["Ti", "2h", "1/3", "2/3", 0.148], ["C", "2i", "2/3", "1/3", 0.2343], ["Se", "1a", 0, 0, 0], ["Se", "1d", "1/3", "2/3", 0.5]], "relaxed_in": "r²SCAN", "before_relaxation": {"source": "a calculated one from the Open Quantum Materials Database", "space_group": "P-6m2", "cell": {"a": 3.381, "c": 12.155}, "sites": [["Zr", "2g", 0, 0, 0.3368], ["Ti", "2h", "1/3", "2/3", 0.1475], ["C", "2i", "2/3", "1/3", 0.2336], ["Se", "1a", 0, 0, 0], ["Se", "1d", "1/3", "2/3", 0.5]]}}, "notes_on_the_results": {"notes": ["Through its 3 C and 3 Se, Zr shares a face with 1 Zr, edges with 6 Zr and 3 Ti, and corners with 6 Zr (Zr–Se–Zr 139°) and 3 Ti. Through its 3 C and 3 Se, Ti shares a face with 1 Ti, edges with 3 Zr and 6 Ti, and corners with 3 Zr and 6 Ti (Ti–Se–Ti 137°).", "The formation energy is relative to ω-Zr (lower in r²SCAN than its usual form), ω-Ti (lower in r²SCAN than its usual form), graphite and trigonal Se.", "No lower state came from starting with parallel spins.", "Its electrons could fill whole bands, but these overlap the next by at least 0.71 eV."]}, "run_times": {"relaxation_and_ground_state": ["The learned potential PET-MAD, first guess at the structure, which DFT may not use (8 atoms): 11 s on 4 vCPUs (Intel Xeon).", "r²SCAN single point, 5 runs (8 atoms): from 10 s to 16 s (both of those: 363 k-points, spin-polarised, light settings) on 4 vCPUs, summing to 63 s.", "r²SCAN relaxation (8 atoms, 363 k-points, 5 steps): 20 s on 4 vCPUs (Intel Xeon).", "r²SCAN relaxation (8 atoms, 900 k-points, 4 steps): 11 s on 16 vCPUs (Intel Xeon).", "r²SCAN single point with band energies, 3 runs (8 atoms, 576 k-points): from 13 s (bands at 6 k-points) to 24 s (bands at 180 k-points) on 4 vCPUs, summing to 52 s.", "r²SCAN single point with band energies (8 atoms, 576 k-points, bands at 472 k-points): 16 s on 16 vCPUs (Intel Xeon).", "Together these used 17 vCPU-minutes."]}}